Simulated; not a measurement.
{"formula": "Sr2HgOsO6", "space_group": "R3", "property": "relaxed structure and formation energy", "method": {"name": "r²SCAN", "program": "dft", "known_error": "On oxides and halides in our tests, it missed measured formation enthalpies by 0.07 eV per atom and volumes by 1% on average. Its competing phases and elements may have used any of our builds. Put on one zero, their energies agreed within 0.13 meV per atom in nine of ten, but about one magnetic run in fifty ended in another state."}, "notes": ["A learned potential took the relaxation's first steps, and DFT finished it. No distortion of lower symmetry was looked for, except any that an order of spins or orbitals brings, so the crystal may be unstable against one.", "The values with spin–orbit coupling rest on a further run, with no atom moved and the spins started along c. All the others leave it out.", "The hull is built from a list of measured and predicted phases of these elements, in the same method. Most of those were relaxed by a learned potential and then loosely by DFT, which in a few left the potential's cell as it was.", "In our tests the cohesive energies of 22 transition metals missed by 0.4 eV per atom on average, and a compound carries its elements' errors in proportion.", "A label such as Sr1 counts that element's sites, in the structure's order.", "Our list of phases has no other structure of this formula, so none was compared.", "Its gap is called direct or indirect in the zone of the magnetic cell, which is 4 times as large as the crystal's primitive cell and folds its bands.", "The magnetic orders were compared without spin–orbit coupling, which is strong on Os, and can change which is lowest.", "r²SCAN can choose the wrong magnetic order, or give one to a crystal that really has none."], "caution": "Some of these results are doubtful; see the notes after them.", "structure": {"cell": {"a": 5.928, "c": 16.236}, "sites": [["Sr", "3a", 0, 0, 0], ["Sr", "3a", 0, 0, 0.4896], ["Hg", "3a", 0, 0, 0.2134], ["Os", "3a", 0, 0, 0.7975], ["O", "9b", -0.0086, 0.2666, 0.7413], ["O", "9b", 0.0708, 0.6571, 0.5449]], "relaxed_in": "r²SCAN", "before_relaxation": {"source": "a calculated one from the Alexandria database", "space_group": "R3", "cell": {"a": 6.054, "c": 16.469}, "sites": [["Sr", "3a", 0, 0, 0], ["Sr", "3a", 0, 0, 0.484], ["Hg", "3a", 0, 0, 0.2108], ["Os", "3a", 0, 0, 0.8024], ["O", "9b", 0.004, 0.2684, 0.7444], ["O", "9b", 0.0928, 0.6863, 0.5448]]}}, "values": {"formation_energy_eV_per_atom": -1.815, "energy_above_hull_meV_per_atom": 91, "cohesive_energy_eV_per_atom": 4.74, "band_gap_eV": 0.34, "gap_is_direct": false, "least_direct_gap_eV": 0.35, "density_g_per_cm3": 6.67, "volume_Å3_per_atom": 16.47, "magnetic_order": "antiferromagnetic", "kind_of_order_is_decided_in_this_method": true, "net_moment_μB_per_formula_unit": 0.0, "formation_energy_with_spin_orbit_eV_per_atom": -1.819, "band_gap_with_spin_orbit_eV": 0.27, "dimensions_of_bonding": 3, "is_polar": true, "nearest_neighbours_Å": {"Os–O": 1.85, "Hg–O": 2.2, "Sr–O": 2.44}, "neighbours": {"Sr1": "6 O (3 at 2.50 and 3 at 2.53 Å)", "Sr2": "6 O (3 at 2.44 and 3 at 2.53 Å)", "Hg": "3 O at 2.20 Å [HgO₃ trigonal plane]", "Os": "6 O (3 at 1.85 and 3 at 2.01 Å) [OsO₆ octahedron, angles 82 to 98°]", "O1": "1 Os at 1.85 Å and 2 Sr at 2.53 Å", "O2": "1 Os at 2.01 Å, 1 Hg at 2.20 Å and 2 Sr at 2.44 and 2.50 Å"}, "shortest_distances_of_other_pairs_Å": {"Sr–Os": 3.29, "Sr–Hg": 3.46, "Hg–Os": 3.68}, "lowest_mixture_of_other_formulas": [{"formula": "Sr7Os4O19", "space_group": "C2/m", "share_of_atoms": 0.75, "formation_energy_eV_per_atom": -2.215, "structure_is_from": "OQMD"}, {"formula": "HgO", "space_group": "Pnma", "share_of_atoms": 0.15, "formation_energy_eV_per_atom": -0.403, "structure_is_from": "the Materials Project"}, {"formula": "SrHgO2", "space_group": "R-3m", "share_of_atoms": 0.1, "formation_energy_eV_per_atom": -1.85, "structure_is_from": "the Materials Project"}], "energy_above_that_mixture_meV_per_atom": 91}, "notes_on_the_results": {"notes": ["Through its 6 O, Sr1 shares a face with 1 Os, and corners with 6 Sr (Sr–O–Sr 115 to 130°), 3 Hg and 3 Os. Through its 6 O, Sr2 shares edges with 3 Os, and corners with 6 Sr (Sr–O–Sr 115 to 130°) and 3 Hg. Through its 3 O, Hg shares corners with 6 Sr and 3 Os. Through its 6 O, Os shares a face with 1 Sr, edges with 3 Sr, and corners with 3 Sr and 3 Hg.", "The formation energy is relative to fcc Sr (ferromagnetic in r²SCAN, unlike the real metal; the moments lower that metal by about 8 meV per Sr atom), solid Hg, hcp Os and O₂ molecules.", "In its magnetic order, a distortion strains the crystal by up to 0.9% and shifts atoms by up to 0.08 Å, which is averaged out in the structure that is given. Before that averaging, Os has 6 O at 1.83 to 2.06 Å.", "Spin–orbit coupling changes the gap by at most a third, and on average narrows the direct gaps by under a third of the least one, so the bands are taken not to be inverted by it. Its band edges weren't searched for again with spin–orbit coupling, so its gap with that may be too wide.", "Without a U, the gap in r²SCAN of a compound with moments on an open d shell can be several times too narrow."]}, "run_times": {"relaxation_and_ground_state": ["The learned potential PET-MAD, first guess at the structure, which DFT may not use (10 atoms): 9 s on 4 vCPUs (Intel Xeon).", "r²SCAN single point, 5 runs (10 atoms): from 11 s (5×5×5 k-mesh, light settings) to 30 s (128 k-points, spin-polarised, light settings) on 4 vCPUs (Intel Xeon), summing to 1.9 min.", "r²SCAN single point, 11 runs (spin-polarised): from 8 s (20 atoms, 64 k-points, light settings) to 4.5 min (40 atoms, 128 k-points) on 16 vCPUs (Intel Xeon), summing to 10 min.", "r²SCAN relaxation, 6 runs: from 17 s (10 atoms, 320 k-points, 9 steps) to 9.7 min (40 atoms, 72 k-points, spin-polarised, 11 steps) on 16 vCPUs (Intel Xeon), summing to 25 min.", "r²SCAN single point with band energies, 4 runs (40 atoms, spin-polarised): from 77 s (24 k-points, bands at 16 k-points) to 9.1 min (128 k-points, bands at 15 k-points) on 16 vCPUs (Intel Xeon), summing to 22 min.", "r²SCAN+SOC single point with band energies (40 atoms, 24 k-points, bands at 16 k-points): 4.1 min on 16 vCPUs (Intel Xeon).", "Together these used 17 vCPU-hours."]}}